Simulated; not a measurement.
{"formula": "Ta2MoFe", "space_group": "P4/mmm", "property": "magnetic ordering temperature, exchange couplings and magnons", "method": {"name": "r²SCAN linear response, with a classical Monte Carlo", "program": "The DFT code and UppASD 6.0.2"}, "notes": ["The spins are turned slightly, with all the electrons free to relax, and the energy is mapped on E = −Σ J e·e over pairs of unit vectors, so a positive J favours parallel spins.", "The Curie–Weiss temperature is much rougher than an ordering temperature, and can have the wrong sign where couplings compete.", "A coupling's neighbours are the number of such pairs that an atom of its first site has, on average.", "The values leave out spin–orbit coupling.", "The remaining notes are on the crystal's structure and ground state.", "r²SCAN puts the magnetic metals Cr, Fe and Co too low in energy beside many of their compounds, so one that has been made can seem unstable, most of all where that element is among its competing phases.", "r²SCAN can give a metal moments that are too large, or that the real one lacks, and can choose the wrong order."], "caution": "Some of these results are doubtful; see the notes after them.", "values": {"neel_temperature_K": 323, "mean_field_temperature_K": 401, "curie_weiss_temperature_K": 210, "model_keeps_the_order": true, "magnon_bandwidth_meV": 258, "fastest_magnon_speed_km_per_s": 31, "mean_spins_by_hirshfeld_partitioning_μB": {"Fe": 1.41}, "chief_couplings": [{"pair": "Fe–Fe", "distance_Å": 3.16, "neighbours": 2, "spins": "parallel", "J_meV": 18.9}, {"pair": "Fe–Fe", "distance_Å": 4.43, "neighbours": 4, "spins": "opposed", "J_meV": -1.5}, {"pair": "Fe–Fe", "distance_Å": 5.44, "neighbours": 8, "spins": "opposed", "J_meV": -2.4}, {"pair": "Fe–Fe", "distance_Å": 6.26, "neighbours": 4, "spins": "parallel", "J_meV": 9.1}, {"pair": "Fe–Fe", "distance_Å": 6.33, "neighbours": 2, "spins": "parallel", "J_meV": 3.5}, {"pair": "Fe–Fe", "distance_Å": 9.49, "neighbours": 2, "spins": "parallel", "J_meV": 1.0}, {"pair": "Fe–Fe", "distance_Å": 10.88, "neighbours": 8, "spins": "parallel", "J_meV": -1.0}]}, "structure": {"cell": {"a": 4.429, "c": 3.163}, "sites": [["Ta", "2e", 0, 0.5, 0.5], ["Mo", "1a", 0, 0, 0], ["Fe", "1c", 0.5, 0.5, 0]], "relaxed_in": "r²SCAN", "starting_structure": "a calculated one from the Alexandria database"}, "ground_state": {"method": "r²SCAN", "program": "dft", "energy_above_hull_meV_per_atom": 55, "magnetic_order": "antiferromagnetic"}, "notes_on_the_results": {"notes": ["With all its spins parallel, the crystal lies 7.2 meV per spin above this order in r²SCAN, which is far less than in the model. So its spins don't follow the model, and none of these values can be relied on.", "In this calculation it is a metal. The spins of Fe are given the atoms' own moments, by Hirshfeld's partitioning, since the DFT code's figure for the moment that turns with each is much smaller, or of the other sign. The magnons depend on that choice, and are rough.", "All of one atom's couplings add up to: Fe +104 meV. In such a sum each counts as positive where it favours this order. The model fades them out between 12 and 24 Å, and each sum is of the faded ones, though the chief couplings are given whole. In the model, parallel spins lie 25 meV per spin above this order, with the structure held.", "In the model this order is stable against every small turn, so no spiral, canting or other order lies lower.", "The magnons are from linear spin-wave theory without anisotropy. The higher magnons would be broadened by the electrons' spin flips.", "The response is on a k-mesh of 768 points, with a smearing of 0.1 eV.", "A metal's distant couplings converge slowly. In our test on 142 metals of up to 16 atoms, by the force theorem, a k-mesh 1.5 times as fine, with the couplings faded out by 36 Å, changed the mean-field temperature by a median 1%. It changed those stiffnesses and magnon speeds that we would give as values by a median 3%, and one in ten by over 14%, and it reversed the order's stability against small turns in 9 of the metals."]}, "run_times": {"this_property": ["r²SCAN single point (8 atoms, 108 k-points, spin-polarised, light settings): 11 s on 4 vCPUs (Intel Xeon).", "r²SCAN single point with exchange couplings (8 atoms, 768 k-points, spin-polarised): 9.2 min on 8 vCPUs (Intel Xeon).", "UppASD, classical Heisenberg Monte Carlo temperature scan with the model's ground state and spin waves (2 spins and 926 couplings per cell, supercells of some thousands of spins): 8.9 min on 2 vCPUs (AMD EPYC).", "Together these used 92 vCPU-minutes."]}}